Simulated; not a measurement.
{"formula": "YZr2", "space_group": "Cmcm", "property": "electric field gradients and quadrupole couplings", "method": {"name": "r²SCAN", "program": "dft", "known_error": "In our tests on 74 crystals, 83 quadrupole couplings of various elements lay typically 10% from the measured ones, and within 25% four times in five, though small ones can be far off."}, "notes": ["The gradients are for atoms at rest. Vzz is the tensor's principal value of largest size. A coupling is the size of eQVzz/h, for the isotope's tabulated quadrupole moment Q (Stone, IAEA, INDC(NDS)-0833, 2021). A site's number counts its element's sites in the structure's order."], "caution": "Some of these results are doubtful; see the notes after them.", "structure": {"cell": {"a": 3.337, "b": 17.835, "c": 5.285}, "sites": [["Y", "4c", 0, 0.0579, 0.25], ["Zr", "4c", 0, 0.3745, 0.25], ["Zr", "4c", 0, 0.7248, 0.25]], "relaxed_in": "r²SCAN", "starting_structure": "a calculated one from the Open Quantum Materials Database"}, "values": {"sites": {"Y": {"Vzz_1e21_V_per_m2": 6.18, "asymmetry": 0.64}, "Zr1": {"Vzz_1e21_V_per_m2": 6.62, "asymmetry": 0.21, "Vzz_axis": "along c", "isotope": "91Zr", "quadrupole_coupling_size_MHz": 28.2, "highest_NQR_line_MHz": 8.39}, "Zr2": {"Vzz_1e21_V_per_m2": -2.81, "asymmetry": 0.92, "Vzz_axis": "along a (towards a neighbouring Zr)", "isotope": "91Zr", "quadrupole_coupling_size_MHz": 12.0, "highest_NQR_line_MHz": 3.2}}}, "ground_state": {"method": "r²SCAN", "program": "dft", "energy_above_hull_meV_per_atom": 74, "magnetic_order": "none"}, "notes_on_the_results": {"notes": ["At Y, a coarser mesh of k-points may change the gradient by up to a quarter, or by 0.04 × 10²¹ V/m² where it is small.", "Where the asymmetry is near 1, Vzz's sign and axis say little."]}, "run_times": {"this_property": ["r²SCAN single point with electric field gradients, 2 runs (6 atoms): 7 s (1,260 k-points) and 14 s (2,500 k-points) on 16 vCPUs (AMD EPYC)."]}}